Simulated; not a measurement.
{"material": "amorphous MgAl₂O₄", "defect": "Cl in place of O", "method": "These results are calculated by density functional theory, in the hybrid HSE06 unless a key names another functional. The film is modelled by 6 periodic cells, with no surface, which were chosen from 8 for a low energy and a wide gap. First the learned potential PET-MAD-S 1.6 quenched them from the melt at about 60 K/ps, with springs to keep hot anions from pairing. r²SCAN then aged each by keeping whichever of over 100 local disturbances lowered it, and r²SCAN+rVV10 relaxed it to zero stress. Plain r²SCAN then relaxed its atoms once more. Each site is a random O atom of a cell. The film only relaxes about the defect, and isn't melted or annealed with it, so an impurity that was there during growth may be bonded otherwise. Our plane-wave PAW DFT code relaxed each charge at fixed volume and spin, first in r²SCAN (500 eV) from distorted starts and from the neighbouring charges' structures, and then in HSE06 (450 eV) from the best of those, at the k-point (¼, ¼, ¼), with Γ too for the band edges. Spin–orbit coupling and zero-point motion are left out. Charged cells have Kumagai and Oba's correction, and vertical levels that of Gake et al., both in our own code, with the film's dielectric constants from perturbation theory in r²SCAN, at Γ in one to three of its cells.", "known_error": "In our tests, mostly on vacancies, H and main-group guests in oxides and nitrides, a site's thermodynamic level in HSE06 moved by 0.05 eV in VASP at the same structures (root mean square), by 0.2 in a cell four times as large, and by 0.2 with 60% more starts, which moved a mean of six sites by 0.1. Most hardly moved, and a few by 1 eV or more. Those starts moved HSE06's vertical levels by 0.4 eV, and formation energies in both HSE06 and r²SCAN by 0.2, apart from two sites in Si₃N₄. Where we compared them, HSE06's gaps of such cells lay from about 1.5 eV under measured ones (SiO₂ and AlN) to about 1 over (Nb₂O₅), so whether a level near an edge is in a real film's gap isn't settled.", "check_against_measurements": "In HSE06, eleven vertical levels in amorphous oxides were 0.9 eV from measured absorption, photoemission and detrapping energies (root mean square), which misses our bar of 0.6, though an absorption also has the attraction that these leave out. The error in a change was 1.2 eV, against 2.1 for predicting none. HSE06's thermodynamic levels in two silicate glasses failed against redox potentials in melts: under 80% of pairs were in order, and changes were worse than predicting none. A melt compensates each charge and these cells don't, and the errors follow the defect's charge, by about 1 eV for each unit.", "definitions": "A level is the Fermi level at which two relaxed charges are equal in energy, whatever barrier lies between them. A vertical level keeps the atoms of its first charge, and has no attraction between electron and hole. Each method's edges are its own highest filled and lowest empty levels of the same cell with nothing added. They can be tail states, and they and the film's own traps can lie on the miscoordinated atoms that a fast quench leaves. U is the level at which a charge gains an electron less that at which it loses one. It is given only at sites where every carrier is on or beside the defect, so its mean needn't be the difference of the mean levels. A carrier counts as spread if under about half of it lies in a sphere of 15 atoms' volume. So small a cell can't hold a shallow, hydrogen-like state. A state with no unpaired electron is spin-restricted. Each method has its own state of each charge, which is the lowest that it found, except that one with a spread carrier has to be 0.7 eV lower to count, and one with a carrier trapped elsewhere 0.5 eV. Charges that weren't tried can be lower, as the film itself can trap further carriers. A bond is any contact within 0.45 Å of the covalent radii's sum that no third atom bridges at over 80°. Formation energies have the Fermi level at the method's own valence edge, and exchange atoms with Cl₂ molecules and O₂ molecules. They leave out what the glass itself gained, where undoing the defect shows a gain. An atom's spin or share is that in its Voronoi cell.", "charges_tried": ["+1", "0", "−1"], "site": "4 of 6", "place_angstrom": [5.37, 2.8, 6.18], "bonds_of_the_O_that_was_there_in_r2scan": "Al at 1.73, Mg at 1.94, Mg at 1.98 Å", "the_host_cells_atoms_by_number_of_bonds_in_r2scan": {"Al": {"4": 17, "5": 12, "6": 1}, "Mg": {"4": 2, "5": 10, "6": 3}, "O": {"3": 31, "4": 28, "5": 1}}, "structure_before_relaxing_made_from_the_r2scan_host": {"lattice_angstrom": [[10.444, 0.222, -0.094], [0.224, 10.214, -0.147], [-0.093, -0.145, 10.696]], "positions_angstrom": {"Al1": [1.56, 7.45, 5.1], "Al2": [9.04, 6.85, 1.68], "Al3": [9.81, 1.46, 1.77], "Al4": [3.2, 3.42, 0.84], "Al5": [8.44, 3.86, 2.87], "Al6": [8.09, 1.88, 8.45], "Al7": [9.81, 1.36, 4.62], "Al8": [7.35, 6.23, 4.12], "Al9": [9.14, 6.56, 6.67], "Al10": [1.12, 4.91, 5.64], "Al11": [6.88, 1.6, 2.47], "Al12": [9.56, 4.02, 7.74], "Al13": [4.34, 8.57, 5.95], "Al14": [4.89, 1.39, 5.29], "Al15": [9.99, 6.61, 9.59], "Al16": [1.63, 2.19, 6.66], "Al17": [5.8, 3.65, 0.7], "Al18": [0.41, 9.26, 9.66], "Al19": [5.21, 4.76, 3.37], "Al20": [2.48, 5.48, 3.13], "Al21": [4.63, 5.59, 9.39], "Al22": [2.87, 0.14, 8.32], "Al23": [5.43, 0.89, 10.17], "Al24": [9.54, 8.55, 4.09], "Al25": [2.09, 7.3, 8.08], "Al26": [6.61, 6.91, 7.16], "Al27": [8.11, 9.04, 8.88], "Al28": [4.19, 0.54, 2.51], "Al29": [6.11, 6.61, 1.08], "Al30": [0.45, 1.93, 9.69], "Mg31": [7.06, 9.34, 1.25], "Mg32": [1.3, 8.36, 2.09], "Mg33": [10.09, 9.68, 6.64], "Mg34": [7.19, 3.07, 5.45], "Mg35": [5.02, 8.3, 9.54], "Mg36": [2.17, 4.36, 9.06], "Mg37": [2.09, 2.47, 3.36], "Mg38": [4.05, 5.4, 6.24], "Mg39": [6.93, 9.64, 4.4], "Mg40": [0.44, 4.18, 1.06], "Mg41": [4.25, 7.99, 2.67], "Mg42": [4.82, 2.73, 8.03], "Mg43": [2.34, 0.21, 0.55], "Mg44": [2.3, 10.03, 4.06], "Mg45": [2.82, 6.97, 0.18], "O46": [9.09, 5.72, 8.35], "O47": [3.42, 5.05, -0.1], "O48": [1.19, 6.08, 9.14], "O49": [3.03, 9.58, 2.22], "O50": [10.14, 7.71, 5.7], "O51": [7.15, 3.19, 1.75], "O52": [6.05, 5.21, 0.01], "O53": [2.13, 6.29, 6.5], "O54": [0.07, 0.75, 0.32], "O55": [0.87, 3.11, 7.97], "O56": [8.77, 2.72, 4.21], "O57": [1.8, 3.33, 5.32], "O58": [7.84, 7.93, 4.11], "O59": [1.18, 5.92, 4.21], "O60": [5.8, 6.38, 2.85], "O61": [1.35, 0.5, 9.12], "O62": [10.02, 5.01, 6.24], "O63": [6.7, 9.49, 9.87], "O64": [6.29, 1.48, 4.11], "O65": [3.06, 1.74, 1.6], "O66": [0.76, 8.47, 8.05], "O67": [2.63, 6.87, 2.15], "O68": [5.97, 6.66, 8.73], "O69": [1.65, 8.66, 0.1], "O70": [5.64, 9.43, 2.85], "O71": [3.16, 1.57, 7.33], "O72": [8.26, 0.61, 2.05], "O73": [6.42, 1.73, 8.91], "O74": [8.63, 5.62, 2.92], "O75": [0.89, 8.78, 4.16], "O76": [5.43, 9.94, 5.75], "O77": [9.87, 8.18, 2.36], "O78": [3.94, -0.04, 9.73], "O79": [4.83, 7.7, 0.66], "O80": [3.22, 8.86, 7.28], "O81": [6.76, 4.44, 4.1], "O82": [4.64, 3.85, 2.01], "O83": [7.59, 6.01, 5.95], "O84": [9.02, 10.15, 4.85], "O85": [0.5, 1.07, 3.29], "O86": [0.56, 0.92, 6.05], "O87": [10.03, 6.04, 0.49], "O88": [8.81, 0.24, 8.41], "O89": [9.7, 3.21, 1.79], "O90": [2.01, 4.08, 2.23], "O91": [7.96, 8.05, 7.43], "O92": [8.31, 2.92, 7.04], "O93": [5.66, 0.99, 1.31], "O94": [7.58, 7.48, 1.01], "O95": [4.03, 4.53, 8.05], "O96": [3.52, 1.23, 4.17], "O97": [3.22, 8.22, 4.66], "O98": [5.18, 7.06, 6.16], "O99": [3.52, 7.06, 9.07], "O100": [1.53, 3.05, 10.5], "O101": [9.43, 8.31, 9.82], "O102": [4.6, 2.6, 10.32], "O103": [3.79, 5.1, 4.29], "O104": [9.31, 2.89, 9.31], "Cl105": [5.37, 2.8, 6.18]}}, "gap_in_hse06_ev": 5.07, "gap_in_r2scan_ev": 3.99, "levels": [{"charges": "+1/0", "above_valence_edge_in_hse06_ev": 5.33, "below_conduction_edge_in_hse06_ev": -0.26, "above_valence_edge_in_r2scan_ev": 4.18, "notes_on_hse06": ["Here it lies above the conduction edge, so charge 0 is at best metastable.", "Here the spin changes on the atoms beside the Cl, and hardly on the Cl itself."]}, {"charges": "0/−1", "above_valence_edge_in_hse06_ev": 3.73, "below_conduction_edge_in_hse06_ev": 1.34, "above_valence_edge_in_r2scan_ev": 3.12, "notes_on_hse06": ["Here a carrier lies mainly on the film's atoms beyond the defect's first neighbours at charge −1, in a trap that the film has anyway or that the defect made."]}, {"charges": "+1/−1", "above_valence_edge_in_hse06_ev": 4.53, "below_conduction_edge_in_hse06_ev": 0.54, "above_valence_edge_in_r2scan_ev": 3.65, "notes_on_hse06": ["Here a carrier lies mainly on the film's atoms beyond the defect's first neighbours at charge −1, in a trap that the film has anyway or that the defect made."]}], "vertical_levels": [{"from_charge": "0", "to_charge": "+1", "above_valence_edge_in_hse06_ev": 3.66, "below_conduction_edge_in_hse06_ev": 1.41}], "states_in_hse06": [{"charge": "+1", "unpaired_electrons": 0, "lowest_of_the_charges_tried_at_fermi_levels": "below 4.53 eV", "formation_energy_in_hse06_ev": -0.28, "formation_energy_in_r2scan_ev": 0.6, "correction_included_in_hse06_ev": 0.32, "bonds_of_the_added_Cl": "Al at 2.19, Mg at 2.38, Mg at 2.67, Mg at 2.83 Å", "unpaired_electrons_tried_in_either_method": [0], "starts": {"HSE06": 2, "r²SCAN": 8}, "largest_force_ev_per_angstrom": 0.005, "relaxed_positions_of_atoms_that_moved_over_0.15_angstrom": {"Al14": [4.9, 1.24, 5.15], "Al30": [0.42, 1.82, 9.97], "Mg34": [7.94, 3.92, 5.53], "Mg42": [4.68, 2.75, 8.35], "O55": [1.0, 3.53, 7.68], "O62": [9.82, 4.98, 6.06], "O64": [6.19, 1.4, 3.99], "O104": [9.47, 2.86, 9.25], "Cl105": [5.47, 3.11, 6.13]}}, {"charge": "0", "unpaired_electrons": 1, "carriers": "on or beside the defect", "formation_energy_in_hse06_ev": 5.05, "formation_energy_in_r2scan_ev": 4.78, "bonds_of_the_added_Cl": "Mg at 2.42, Al at 2.46, Mg at 2.50, Mg at 2.52 Å", "atoms_with_most_spin": [{"atom": "Al14", "spin": 0.34, "from_the_added_atom_angstrom": 2.5, "bonds": "O at 1.78, O at 1.79, O at 1.80, Cl at 2.46 Å"}], "other_minima": [{"uncorrected_energy_over_this_in_hse06_ev": -0.32, "unpaired_electrons": 1, "carriers": "some trapped elsewhere in the film"}, {"uncorrected_energy_over_this_in_hse06_ev": -0.28, "unpaired_electrons": 1, "carriers": "some spread over the cell"}, {"uncorrected_energy_over_this_in_hse06_ev": -0.22, "unpaired_electrons": 1, "carriers": "some trapped elsewhere in the film"}, {"uncorrected_energy_over_this_in_hse06_ev": -0.07, "unpaired_electrons": 1, "carriers": "some spread over the cell"}], "unpaired_electrons_tried_in_either_method": [1], "starts": {"HSE06": 6, "r²SCAN": 13}, "largest_force_ev_per_angstrom": 0.033, "relaxed_positions_of_atoms_that_moved_over_0.15_angstrom": {"Al8": [7.36, 6.29, 3.95], "Al10": [1.03, 4.81, 5.76], "Al14": [4.92, 1.19, 5.33], "Al30": [0.42, 1.8, 10.0], "Mg34": [7.9, 3.93, 5.51], "Mg42": [4.71, 2.73, 8.25], "Mg43": [2.51, 0.1, 0.55], "O54": [-0.09, 0.65, 0.39], "O55": [0.98, 3.64, 7.59], "O61": [1.37, 0.48, 9.3], "O62": [9.76, 5.0, 6.01], "O64": [6.14, 1.41, 4.04], "O71": [3.03, 1.72, 7.51], "O73": [6.5, 1.88, 9.07], "O76": [5.5, 9.72, 5.64], "O81": [6.88, 4.48, 3.9], "O86": [0.47, 1.03, 6.15], "O104": [9.51, 2.86, 9.2], "Cl105": [5.51, 3.46, 6.09]}}, {"charge": "−1", "unpaired_electrons": 0, "carriers": "some trapped elsewhere in the film", "lowest_of_the_charges_tried_at_fermi_levels": "above 4.53 eV", "formation_energy_in_hse06_ev": 8.77, "formation_energy_in_r2scan_ev": 7.9, "correction_included_in_hse06_ev": 0.11, "bonds_of_the_added_Cl": "Mg at 2.52, Al at 2.67, Mg at 2.68 Å", "shortest_new_or_shortened_unbridged_contacts_between_the_films_cations": ["Al14–Mg42 at 2.88 Å"], "trapped_pairs": [{"what": "a pair of electrons", "mainly_on": [{"atom": "Al14", "share": 0.38, "from_the_added_atom_angstrom": 4.2, "bonds": "O at 1.83, O at 1.83, O at 1.85, Mg at 2.88 Å"}, {"atom": "Mg42", "share": 0.15, "from_the_added_atom_angstrom": 2.5, "bonds": "O at 2.03, O at 2.15, O at 2.17, O at 2.35, Cl at 2.52, Al at 2.88 Å"}]}], "other_minima": [{"uncorrected_energy_over_this_in_hse06_ev": 0.77, "unpaired_electrons": 0}], "unpaired_electrons_tried_in_either_method": [0, 2], "starts": {"HSE06": 2, "r²SCAN": 27}, "largest_force_ev_per_angstrom": 0.039, "relaxed_positions_of_atoms_that_moved_over_0.15_angstrom": {"Al3": [9.77, 1.45, 1.92], "Al6": [8.19, 1.74, 8.24], "Al7": [9.75, 1.48, 4.85], "Al10": [1.05, 4.78, 5.75], "Al12": [9.59, 3.98, 7.51], "Al30": [0.35, 1.81, 9.93], "Mg42": [4.95, 2.74, 7.91], "O46": [9.33, 5.74, 8.19], "O48": [1.28, 6.1, 9.28], "O54": [-0.02, 0.71, 0.44], "O55": [1.0, 3.56, 7.54], "O56": [8.71, 2.68, 4.03], "O57": [1.79, 3.29, 5.15], "O58": [7.86, 8.01, 3.94], "O62": [9.79, 4.97, 5.95], "O71": [3.13, 1.65, 7.46], "O73": [6.52, 1.55, 8.77], "O83": [7.55, 6.26, 5.81], "O86": [0.71, 0.87, 6.06], "O88": [8.92, 0.13, 8.5], "O92": [8.76, 2.4, 6.65], "O102": [4.74, 2.59, 10.25], "O104": [9.43, 2.82, 9.03], "Cl105": [6.95, 4.26, 7.75]}}]}